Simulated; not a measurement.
{"material": "amorphous SiO₂/largely crystalline HfO₂ with an oxide layer of Pm, at 10.9×10¹⁴ cations/cm²", "family": "thinner and thicker dipole layers between amorphous silica and largely crystalline hafnia", "design": {"dopant": "Pm", "codopant": null, "share": 50, "cations": 12}, "added_cations_1e14_per_cm2": {"Pm": 10.88}, "method": "Learned potentials made this structure. NEP89 quenched the two films, and PET-MAD relaxed them, and then, with every mass set to 25 u, melted the middle of the stack at 5000 K, held it at 3200 K for 4.5 ps, cooled it to 1400 K in 9 ps and then to 100 K, and relaxed it. r²SCAN in our DFT code at 500 eV (PAW, Γ point, dipole correction) then relaxed it for up to 12 steps, towards 0.12 eV/Å. Atoms tagged 0 stayed where the potentials put them, and those tagged 2 moved as one body. The undoped stacks' and crystalline oxides' values were calculated beforehand in our DFT code, with the same PAW files. A threshold shift is the vacuum step of a blank, which is the same stack with a layer of HfO₂, less this stack's. The learned potential is poor for open 4f shells, so it melted La in place of Pm, and only the DFT relaxation tells the two apart. There Pm is trivalent, with its 4f electrons held in the core, so their levels are left out of the gap. The blank's layer has as many cations as this one. What HSE06 adds to the blank is taken from a blank with eight. No cell was tested for whether bonds still join the silica to the hafnia.", "check_against_measurements": "At this dose the method failed its check. With La, Al and Y, mean shifts from the blank were 0.37 V off, where predicting no shift gives 0.29, though the three came out in the measured order. From the stack with no layer, which wasn't the check's zero, they were 0.20 V off. The measured values were interpolated or scaled from other doses, and the other elements and quantities are unchecked at this one. No measured shift was compared for Pm.", "limits": "There is no silicon channel, gate metal or fixed charge, and the layer was put at the interface by hand. The potentials have no explicit long-range electrostatics. PET-MAD's energies favour large dipoles more than r²SCAN's do, so it probably exaggerates differences between layers. The slab's free faces can set its gap. The melt's height is fixed by an assumed volume for each oxide, which the added thickness mostly repeats.", "note": "This is one small glass. Its step scatters from glass to glass by 0.6 to 1.2 V, depending on the layer, so only the mean of many is a prediction. A state's shares are as our DFT code divides it among the atoms, and another division would give other shares.", "caution": "Some of these results are doubtful; see the notes after them.", "zero_of_the_shifts": "The blank only adds HfO₂ to HfO₂, which should shift nothing, yet its vacuum step lies 0.41 ± 0.05 V from that of the stack with no layer, for an unknown cause. So the zero of these shifts is unsure by about that much, and those from the blank were mostly more negative than the measured ones.", "threshold_shift_of_all_cells_V": {"mean": -0.833, "standard_error": 0.078, "cells": 128, "mean_from_the_stack_with_no_layer": -0.423}, "r2SCAN": {"vacuum_step_hafnia_less_silica_eV": -0.11, "slab_gap_eV": 3.619, "highest_filled_state_shares": {"O": 0.91, "Si": 0.0, "Hf": 0.02, "Pm": 0.07}, "lowest_empty_state_shares": {"O": 0.66, "Si": 0.26, "Hf": 0.0, "Pm": 0.07}, "threshold_shift_V": -1.439, "largest_force_left_eV_per_angstrom": 0.176, "dopants": {"Pm": {"effective_coordination_number": 5.37, "oxygen_bond_angstrom": 2.353, "share_of_its_oxygens_on_Si": 0.46, "share_of_its_oxygens_on_Hf": 0.56}}, "Si_O_Si_bridges": 38, "oxygens_on_one_Si": 20, "O_O_bonds": 0}, "structure_from_the_learned_potentials": {"cell_angstrom": [10.5, 10.5, 31.0], "elements": "O Si O Si O O O Si O O Si Si O O Si Si O Si O Si O O O O O O Si O O Si Si O Si O O O O O O O O O Si O Si Si Si Si O O O O O O O O Si Si O O O O Si Si O O Si O O O O Si O O Hf O Hf O O O O O O O Hf Hf O Hf O O O O O O O O O O O Hf O Hf O O O Hf Hf O Hf O Hf O O O O Hf O O O O O Hf Hf Hf O Hf O Hf O O O O O Hf Hf O Hf Hf Hf O Hf O Hf O Pm O Pm O Pm O O Pm O O O Pm O O O Pm O O O O Pm Pm Pm O Pm Pm Pm O O O", "tags": "100110101110011100010110001110011100100000011001011110001000101100111110121121111111111222122111222222212111222122212121222111112221211222211122111111111111111111111111111111", "positions_angstrom": [[0.984, 4.784, 17.193], [8.084, 5.656, 6.66], [2.458, 1.23, 7.857], [2.119, 0.56, 11.716], [3.952, 6.094, 10.005], [4.621, 7.228, 5.566], [2.433, 3.128, 9.882], [8.967, 0.831, 7.245], [3.602, 7.219, 12.574], [5.605, 8.06, 10.46], [3.059, 3.407, 11.341], [7.81, 8.662, 6.862], [7.625, 8.585, 8.495], [2.876, 3.748, 15.774], [3.063, 6.369, 11.354], [6.452, 9.04, 9.58], [8.011, 5.58, 8.289], [2.859, 3.557, 5.828], [8.404, 7.239, 6.334], [4.188, 3.723, 16.798], [5.014, 1.647, 7.303], [5.442, 4.368, 16.08], [3.922, 10.198, 17.947], [6.356, 9.006, 6.23], [0.539, 3.223, 8.025], [4.599, 8.04, 8.029], [5.85, 2.334, 11.501], [9.206, 4.827, 10.573], [9.974, 2.781, 12.363], [5.016, 5.669, 5.98], [3.93, 6.607, 8.455], [8.508, 8.64, 12.977], [1.234, 7.377, 9.278], [2.494, 4.852, 11.84], [9.648, 1.973, 6.296], [4.716, 5.544, 7.557], [1.365, 0.069, 13.056], [10.43, 6.488, 9.013], [6.643, 5.344, 5.896], [5.637, 10.237, 8.819], [2.336, 6.854, 8.213], [2.965, 3.714, 7.439], [6.07, 1.26, 8.45], [7.226, 3.008, 11.971], [7.667, 0.707, 16.218], [10.417, 3.417, 6.506], [4.815, 8.59, 6.5], [1.348, 4.424, 15.663], [9.85, 0.458, 8.539], [9.849, 9.65, 10.959], [4.326, 2.066, 16.953], [3.307, 10.115, 11.332], [1.667, 7.085, 10.818], [3.967, 4.629, 5.233], [7.546, 1.38, 7.803], [0.984, 8.976, 9.104], [8.564, 8.748, 11.39], [3.644, 0.997, 6.714], [3.87, 9.921, 6.284], [9.304, 4.615, 6.276], [5.431, 1.061, 12.338], [1.226, 3.705, 5.524], [8.969, 6.078, 9.594], [3.541, 1.237, 18.17], [8.76, 9.914, 6.457], [3.258, 1.998, 5.468], [0.205, 10.207, 9.713], [1.392, 7.738, 22.076], [6.202, 2.098, 9.831], [3.993, 4.196, 18.338], [2.536, 2.14, 12.238], [2.073, 2.758, 8.391], [10.283, 5.207, 19.621], [3.249, 9.031, 23.946], [5.056, 3.591, 20.07], [8.528, 10.443, 22.088], [1.497, 7.916, 24.231], [8.728, 10.044, 15.664], [1.013, 8.886, 18.196], [10.37, 7.896, 15.434], [8.528, 2.437, 22.024], [3.948, 1.816, 19.692], [3.712, 4.636, 21.006], [5.08, 10.444, 21.787], [3.038, 6.365, 21.67], [4.957, 8.942, 16.181], [2.921, 7.394, 19.946], [10.248, 0.003, 25.334], [8.496, 4.101, 25.76], [4.995, 4.1, 25.767], [8.581, 5.921, 14.385], [8.499, 1.295, 25.709], [1.5, 9.355, 25.758], [4.998, 7.291, 21.945], [7.871, 4.85, 17.624], [1.369, 5.153, 21.671], [10.247, 9.031, 23.945], [8.496, 9.353, 25.76], [4.997, 6.544, 25.71], [3.249, 5.251, 25.336], [10.244, 1.254, 23.749], [3.249, 10.5, 25.337], [1.494, 6.545, 25.703], [10.322, 10.212, 20.305], [1.493, 1.296, 25.706], [10.159, 1.31, 21.61], [10.191, 6.177, 21.509], [6.32, 8.193, 14.908], [6.748, 0.001, 25.336], [3.25, 3.781, 23.945], [8.496, 2.665, 24.234], [8.457, 5.144, 21.61], [6.743, 3.782, 23.946], [3.249, 1.254, 23.754], [4.998, 9.352, 25.763], [1.39, 8.735, 20.14], [6.742, 6.505, 23.754], [5.395, 7.709, 17.826], [6.745, 9.032, 23.944], [10.065, 7.666, 20.083], [10.247, 6.503, 23.75], [8.496, 7.916, 24.234], [6.746, 5.25, 25.338], [8.591, 9.09, 20.648], [5.024, 2.535, 22.04], [6.798, 1.063, 21.589], [3.289, 7.813, 16.082], [6.887, 6.534, 18.219], [1.5, 4.103, 25.76], [3.248, 6.504, 23.752], [5.001, 1.295, 25.712], [6.645, 2.363, 20.027], [8.499, 6.542, 25.704], [8.385, 7.965, 14.991], [6.885, 6.374, 21.615], [10.248, 3.779, 23.945], [4.997, 7.914, 24.235], [1.499, 2.665, 24.232], [10.248, 5.251, 25.333], [1.398, 5.655, 14.608], [3.451, 1.144, 21.685], [8.434, 7.689, 22.144], [4.996, 2.664, 24.237], [6.746, 1.256, 23.752], [4.902, 9.003, 19.847], [6.31, 5.2, 19.943], [9.929, 1.105, 14.064], [2.677, 10.133, 20.675], [8.502, 3.631, 19.543], [1.089, 0.856, 10.427], [1.093, 0.696, 15.62], [8.85, 2.604, 10.506], [1.566, 2.087, 22.011], [6.25, 0.042, 16.513], [7.043, 10.179, 20.027], [0.094, 0.517, 17.726], [7.386, 9.741, 10.792], [7.216, 7.558, 19.944], [8.203, 7.474, 17.075], [3.0, 1.344, 14.704], [2.016, 1.748, 18.115], [8.446, 1.505, 17.438], [10.346, 2.298, 19.832], [8.552, 7.299, 10.624], [7.598, 4.069, 15.491], [1.629, 3.859, 19.545], [10.258, 4.971, 13.002], [3.974, 9.863, 14.56], [2.023, 8.085, 14.45], [10.482, 6.897, 17.569], [5.166, 9.224, 12.479], [7.743, 1.817, 14.983], [0.26, 3.416, 14.945], [4.65, 3.449, 11.404]]}, "structure_after_r2SCAN": {"cell_angstrom": [10.5, 10.5, 31.0], "elements": "O Si O Si O O O Si O O Si Si O O Si Si O Si O Si O O O O O O Si O O Si Si O Si O O O O O O O O O Si O Si Si Si Si O O O O O O O O Si Si O O O O Si Si O O Si O O O O Si O O Hf O Hf O O O O O O O Hf Hf O Hf O O O O O O O O O O O Hf O Hf O O O Hf Hf O Hf O Hf O O O O Hf O O O O O Hf Hf Hf O Hf O Hf O O O O O Hf Hf O Hf Hf Hf O Hf O Hf O Pm O Pm O Pm O O Pm O O O Pm O O O Pm O O O O Pm Pm Pm O Pm Pm Pm O O O", "tags": "100110101110011100010110001110011100100000011001011110001000101100111110121121111111111222122111222222212111222122212121222111112221211222211122111111111111111111111111111111", "positions_angstrom": [[1.093, 4.61, 16.879], [8.084, 5.656, 6.66], [2.458, 1.23, 7.857], [2.161, 0.484, 11.583], [3.952, 6.054, 9.987], [4.621, 7.228, 5.566], [2.47, 3.12, 9.866], [8.967, 0.831, 7.245], [3.609, 7.181, 12.519], [5.616, 8.026, 10.441], [3.05, 3.358, 11.345], [7.81, 8.662, 6.862], [7.625, 8.585, 8.495], [2.744, 3.398, 15.324], [3.049, 6.314, 11.323], [6.442, 9.032, 9.576], [8.011, 5.58, 8.289], [2.859, 3.557, 5.828], [8.404, 7.239, 6.334], [4.119, 3.339, 16.262], [5.014, 1.647, 7.303], [5.269, 3.854, 15.32], [3.908, 9.856, 17.612], [6.356, 9.006, 6.23], [0.539, 3.223, 8.025], [4.599, 8.04, 8.029], [5.824, 2.285, 11.531], [9.19, 4.801, 10.544], [9.873, 2.539, 12.192], [5.016, 5.669, 5.98], [3.93, 6.607, 8.455], [8.625, 8.758, 12.918], [1.232, 7.378, 9.274], [2.468, 4.805, 11.804], [9.648, 1.973, 6.296], [4.716, 5.544, 7.557], [1.349, -0.077, 12.854], [10.43, 6.488, 9.013], [6.643, 5.344, 5.896], [5.637, 10.237, 8.819], [2.336, 6.854, 8.213], [2.965, 3.714, 7.439], [6.07, 1.26, 8.45], [7.155, 3.031, 12.042], [7.668, 0.511, 16.048], [10.417, 3.417, 6.506], [4.815, 8.59, 6.5], [1.308, 4.228, 15.332], [9.85, 0.458, 8.539], [9.837, 9.725, 10.906], [4.162, 1.678, 16.462], [3.38, 10.082, 11.207], [1.662, 7.055, 10.807], [3.967, 4.629, 5.233], [7.546, 1.38, 7.803], [0.984, 8.976, 9.104], [8.586, 8.782, 11.334], [3.644, 0.997, 6.714], [3.87, 9.921, 6.284], [9.304, 4.615, 6.276], [5.447, 0.976, 12.313], [1.226, 3.705, 5.524], [8.971, 6.08, 9.594], [3.48, 0.892, 17.773], [8.76, 9.914, 6.457], [3.258, 1.998, 5.468], [0.227, 10.23, 9.681], [1.375, 7.422, 21.554], [6.227, 2.086, 9.847], [4.038, 3.872, 17.778], [2.532, 2.057, 12.192], [2.073, 2.758, 8.391], [10.144, 4.91, 19.05], [3.223, 8.715, 23.421], [5.03, 3.307, 19.547], [8.498, 10.15, 21.569], [1.47, 7.601, 23.707], [8.76, 9.859, 15.542], [0.982, 8.646, 17.725], [10.377, 7.662, 15.084], [8.487, 2.136, 21.532], [3.977, 1.523, 19.215], [3.609, 4.318, 20.414], [5.054, 10.156, 21.299], [2.998, 6.048, 21.137], [4.917, 8.731, 15.905], [2.919, 7.11, 19.436], [10.221, -0.312, 24.81], [8.47, 3.786, 25.236], [4.969, 3.785, 25.243], [8.522, 5.754, 13.996], [8.472, 0.98, 25.185], [1.473, 9.04, 25.233], [4.956, 6.992, 21.413], [7.595, 4.468, 16.988], [1.302, 4.848, 21.081], [10.22, 8.716, 23.42], [8.469, 9.038, 25.236], [4.97, 6.228, 25.186], [3.222, 4.935, 24.812], [10.218, 0.938, 23.225], [3.223, 10.185, 24.812], [1.468, 6.23, 25.178], [10.322, 9.933, 19.831], [1.467, 0.981, 25.182], [10.118, 1.056, 21.089], [10.111, 5.851, 20.944], [6.308, 8.09, 14.548], [6.721, -0.314, 24.812], [3.223, 3.466, 23.421], [8.469, 2.35, 23.71], [8.406, 4.813, 21.085], [6.717, 3.467, 23.422], [3.222, 0.939, 23.23], [4.971, 9.036, 25.239], [1.399, 8.454, 19.655], [6.715, 6.189, 23.23], [5.437, 7.451, 17.451], [6.718, 8.717, 23.42], [10.05, 7.383, 19.547], [10.22, 6.188, 23.225], [8.469, 7.601, 23.709], [6.719, 4.935, 24.814], [8.556, 8.8, 20.144], [4.995, 2.259, 21.53], [6.772, 0.774, 21.064], [3.317, 7.524, 15.822], [6.861, 6.208, 17.789], [1.473, 3.788, 25.235], [3.222, 6.189, 23.228], [4.974, 0.979, 25.188], [6.644, 2.112, 19.538], [8.472, 6.227, 25.18], [8.401, 7.742, 14.753], [6.873, 6.049, 21.119], [10.222, 3.464, 23.42], [4.971, 7.599, 23.711], [1.472, 2.35, 23.708], [10.222, 4.936, 24.809], [1.381, 5.502, 14.324], [3.431, 0.861, 21.175], [8.431, 7.376, 21.628], [4.97, 2.348, 23.712], [6.719, 0.941, 23.228], [4.878, 8.656, 19.486], [6.294, 4.901, 19.436], [9.822, 0.797, 13.826], [2.706, 9.816, 20.191], [8.431, 3.271, 18.842], [1.18, 0.852, 10.302], [0.904, 0.566, 15.353], [8.686, 2.642, 10.457], [1.538, 1.796, 21.482], [6.247, -0.159, 16.279], [6.978, 9.855, 19.543], [0.033, 0.248, 17.422], [7.365, 9.741, 10.782], [7.177, 7.259, 19.5], [8.285, 7.152, 16.768], [2.804, 1.098, 14.464], [1.956, 1.402, 17.796], [8.431, 1.268, 17.298], [10.294, 2.059, 19.319], [8.573, 7.314, 10.609], [7.384, 3.838, 14.808], [1.532, 3.578, 19.055], [10.247, 4.764, 12.853], [3.852, 9.65, 14.342], [2.029, 7.891, 14.243], [10.508, 6.66, 17.21], [5.141, 9.158, 12.428], [7.799, 1.613, 14.806], [0.132, 3.312, 14.655], [4.637, 3.403, 11.424]]}, "notes_on_the_results": {"known_limit": "Where our DFT code holds a lanthanide's 4f shell in the core, it uses pslibrary's PAW files with an added f projector. That projector was set by agreement with VASP, so a repeat in VASP isn't wholly independent. "}, "run_times": ["melt and quench of 2 cells with the learned potential PET-MAD, 64 runs (174 atoms): 4,081 to 6,000 s each on 4 vCPUs (AMD EPYC).", "r²SCAN relaxation in our DFT code, 128 runs (174 atoms): 169 to 997 s each on 16 vCPUs (AMD EPYC, Intel Xeon).", "HSE06 single point in our DFT code, 4 runs (174 atoms): 548 to 1,548 s each on 16 vCPUs (AMD EPYC, Intel Xeon)."]}